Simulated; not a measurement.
{"formula": "BiCu6Se6", "space_group": "Pnma", "property": "relaxed structure and formation energy", "method": {"name": "r²SCAN", "program": "our DFT code", "known_error": "On compounds other than oxides and halides in our tests, it missed measured formation enthalpies by 0.06 eV per atom and volumes by 1.6% on average. Its competing phases and elements may have used any of our builds. Put on one zero, their energies agreed within 0.13 meV per atom in nine of ten, but about one magnetic run in fifty ended in another state."}, "notes": ["The values with spin–orbit coupling rest on a further run, with no atom moved. All the others leave it out. In our tests on six compounds, our DFT code and VASP differed by 0.01 eV per atom on average in the coupling's effect on the formation energy.", "The hull is built from a list of measured and predicted phases of these elements, in the same method. Most of those were relaxed by a learned potential and then loosely by DFT, which in a few left the potential's cell as it was.", "In our tests the cohesive energies of 22 transition metals missed by 0.4 eV per atom on average, and a compound carries its elements' errors in proportion.", "Without spin–orbit coupling, which lowers free atoms of Tl, Pb, Bi and Po, the cohesive energy is too high.", "The states at the Fermi level are averaged over about 0.1 eV.", "A label such as Cu1 counts that element's sites, in the structure's order.", "The formation energy is relative to rhombohedral Bi, fcc Cu and trigonal Se.", "Our list of phases has no other structure of this formula, so none was compared."], "structure": {"cell": {"a": 9.625, "b": 3.984, "c": 27.059}, "sites": [["Bi", "4c", 0.1021, 0.25, 0.1402], ["Cu", "4c", 0.0294, 0.25, 0.6151], ["Cu", "4c", 0.0728, 0.25, 0.523], ["Cu", "4c", 0.0826, 0.25, 0.9935], ["Cu", "4c", 0.1614, 0.25, 0.7606], ["Cu", "4c", 0.1738, 0.25, 0.287], ["Cu", "4c", 0.278, 0.25, 0.4454], ["Se", "4c", 0.0243, 0.25, 0.435], ["Se", "4c", 0.1388, 0.25, 0.8999], ["Se", "4c", 0.2146, 0.25, 0.6729], ["Se", "4c", 0.3211, 0.25, 0.8329], ["Se", "4c", 0.3324, 0.25, 0.5341], ["Se", "4c", 0.4808, 0.25, 0.2684]], "relaxed_in": "r²SCAN", "before_relaxation": {"source": "a calculated one from the Materials Project", "space_group": "Pnma", "cell": {"a": 9.653, "b": 4.02, "c": 27.284}, "sites": [["Bi", "4c", 0.103, 0.25, 0.1381], ["Cu", "4c", 0.0262, 0.25, 0.6157], ["Cu", "4c", 0.0688, 0.25, 0.5227], ["Cu", "4c", 0.081, 0.25, 0.9964], ["Cu", "4c", 0.1488, 0.25, 0.759], ["Cu", "4c", 0.1916, 0.25, 0.2847], ["Cu", "4c", 0.2833, 0.25, 0.4461], ["Se", "4c", 0.0298, 0.25, 0.4343], ["Se", "4c", 0.1359, 0.25, 0.8997], ["Se", "4c", 0.2134, 0.25, 0.6721], ["Se", "4c", 0.317, 0.25, 0.8318], ["Se", "4c", 0.3304, 0.25, 0.5357], ["Se", "4c", 0.4889, 0.25, 0.2688]]}}, "values": {"formation_energy_eV_per_atom": -0.212, "energy_above_hull_meV_per_atom": 28, "cohesive_energy_eV_per_atom": 3.35, "band_gap_eV": 0.0, "states_at_fermi_level_per_eV_per_atom": 0.29, "unenhanced_sommerfeld_coefficient_mJ_per_K2_per_mol_of_atoms": 0.68, "density_g_per_cm3": 6.81, "volume_Å3_per_atom": 19.96, "magnetic_order": "none", "formation_energy_with_spin_orbit_eV_per_atom": -0.197, "band_gap_with_spin_orbit_eV": 0.0, "states_at_fermi_level_with_spin_orbit_per_eV_per_atom": 0.29, "dimensions_of_bonding": 3, "is_polar": false, "nearest_neighbours_Å": {"Cu–Se": 2.35, "Bi–Se": 2.74}, "neighbours": {"Bi": "7 Se (3 at 2.74 to 2.80 and 4 at 3.24 to 3.55 Å)", "Cu1": "4 Se (1 at 2.37, 1 at 2.45 and 2 at 2.46 Å) and 1 Cu at 2.53 Å [CuSe₄, with angles of 98, 104, 108 and 121°]", "Cu2 and Cu3": "4 Se at 2.42 to 2.59 Å and 4 Cu at 2.53 to 2.88 Å", "Cu4": "4 Se (3 at 2.43 and 1 at 2.49 Å) and 2 Cu at 2.64 Å [CuSe₄ tetrahedron, angles 102 to 130°]", "Cu5": "4 Se (2 at 2.35, 1 at 2.39 and 1 at 3.00 Å) and 2 Cu at 2.64 Å [CuSe₄, with angles of 94, 110, 116 and 131°]", "Cu6": "4 Se (2 at 2.46 and 2 at 2.47 Å) and 3 Cu (2 at 2.73 and 1 at 2.88 Å) [CuSe₄ tetrahedron, angles 105 to 115°]", "Se1": "6 Cu (1 at 2.43, 3 at 2.46 and 2 at 2.48 Å)", "Se2": "3 Cu (2 at 2.47 and 1 at 2.59 Å), 1 Se at 2.52 Å and 2 Bi at 3.24 Å", "Se3": "2 Cu at 2.37 and 2.43 Å (119° apart) and 2 Bi at 2.80 Å", "Se4": "4 Cu (2 at 2.35, 1 at 2.45 and 1 at 2.49 Å) and 1 Se at 2.52 Å", "Se5": "5 Cu (2 at 2.42, 1 at 2.46 and 2 at 2.52 Å) and 2 Bi at 3.55 Å", "Se6": "4 Cu (1 at 2.39, 2 at 2.43 and 1 at 3.00 Å) and 1 Bi at 2.74 Å"}, "shortest_distances_of_other_pairs_Å": {"Bi–Cu": 3.88, "Bi–Bi": 3.98}, "lowest_mixture_of_other_formulas": [{"formula": "Cu3Se2", "space_group": "P-42_1m", "share_of_atoms": 0.577, "formation_energy_eV_per_atom": -0.191, "structure_is_from": "the Materials Project"}, {"formula": "CuSe", "space_group": "P-3m1", "share_of_atoms": 0.231, "formation_energy_eV_per_atom": -0.203, "structure_is_from": "our own calculations"}, {"formula": "Bi2Se3", "space_group": "R-3m", "share_of_atoms": 0.192, "formation_energy_eV_per_atom": -0.431, "structure_is_from": "the Materials Project"}], "energy_above_that_mixture_meV_per_atom": 28}, "measured": ["Measured: volume 20.06 Å³/atom (diffraction)."], "notes_on_the_results": {"notes": ["DFT reaches this structure both by itself and after a learned potential has taken the relaxation's first steps. No distortion of lower symmetry was looked for, except any that an order of spins or orbitals brings, so the crystal may be unstable against one.", "Through its 7 Se, Bi shares faces with 2 Bi, edges with 4 Cu, and corners with 16 Cu. Through its 4 Se, each Cu shares edges with 0 to 3 Bi and 1 to 4 Cu, and corners with 2 to 4 Bi and 6 to 12 Cu (Cu–Se–Cu 85 to 163°).", "The relaxed crystal is itself among the listed phases, one from the Materials Project, and the Materials Project or the COD lists a sample in its space group.", "No lower state came from starting with parallel or opposed spins.", "Its Fermi level lies about 0.5 eV below a gap of about 0.3 eV, with 4 holes between them for every 52 atoms."]}, "run_times": {"relaxation_and_ground_state": ["The learned potential PET-MAD, first guess at the structure, which DFT may not use (52 atoms): 19 s on 4 vCPUs (AMD EPYC).", "Our DFT code, r²SCAN single point, 15 runs (52 atoms): from 67 s (40 k-points, light settings) to 12 min (36 k-points, spin-polarised, light settings) on 4 vCPUs, summing to 56 min.", "Our DFT code, r²SCAN single point (104 atoms, 20 k-points, spin-polarised, light settings): 5.7 min on 16 vCPUs (AMD EPYC).", "Our DFT code, r²SCAN relaxation, 2 runs (52 atoms, 7 steps): 2.1 min (21 k-points) and 5.9 min (36 k-points) on 4 vCPUs (Intel Xeon).", "Our DFT code, r²SCAN single point with band energies (52 atoms, 42 k-points, bands at 75 k-points): 2.4 min on 16 vCPUs (Intel Xeon).", "Our DFT code, r²SCAN single point with density of states (52 atoms, 24 k-points, 192-point k-mesh for the density of states): 2.9 min on 4 vCPUs (AMD EPYC 9R45).", "Our DFT code, r²SCAN+SOC single point with density of states (52 atoms, 24 k-points, 192-point k-mesh for the density of states): 8.0 min on 16 vCPUs (Intel Xeon).", "Together these used 8.8 vCPU-hours."]}}